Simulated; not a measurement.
{"formula": "K2TiF6", "space_group": "P6_3mc", "property": "orbital make-up of the electronic states", "method": {"name": "r²SCAN, with Löwdin's projections of the states", "program": "our DFT code", "known_error": "In our tests on 61 crystals, our DFT code and VASP agreed within 0.05 eV on a centre and 1 point on a share nine times in ten, but another choice of orbitals often changes a share by 10 to 60% of itself, and typically moves a centre by 0.1 eV, or by 0.3 for an early metal's d and 0.7 for a metal's p."}, "notes": ["Our DFT code projects the states on free atoms' orbitals, made orthogonal by Löwdin's method, and our own script averages over energy, so counts and shares are approximate.", "A shell's centre is the mean energy of the middle 80% of its filled states, over all its element's atoms, and its marks are the means around their 10% and 90% points. Its count includes its share of the bonds, so a formally empty shell has one too.", "What a shell has below the lowest energy that is counted, as in the 2s bands of N, O and F, is left out, so its count can be short.", "Energies are from the valence-band top, and states are counted down to −12 eV, or −17 for K 3p. A shell may have gaps between its marks, so its centre is a mean and needn't be a level. Weight in a distant band can pull a mark far out, and the centre too.", "The shares of the highest filled and the lowest empty state are means over any states that are degenerate with them. Those within 0.3 eV can differ, since a flatter band nearby can outweigh that state.", "The rest of the states lies in shells that aren't named, such as most elements' outer s, or in no orbital, as between the atoms. Most metals' empty p shells aren't projected on, so their neighbours' counts and shares take in part of that weight.", "The remaining notes are on the crystal's structure and ground state.", "The gap of a halide in r²SCAN is typically 25 to 35% too narrow, by our tests."], "values": {"filled_shells": {"K 3p": {"electrons_per_atom": 6.0, "centre_eV": -9.07, "lower_mark_eV": -9.2, "upper_mark_eV": -9.0}, "Ti 3d": {"electrons_per_atom": 1.8, "centre_eV": -2.38, "lower_mark_eV": -2.7, "upper_mark_eV": -2.0}, "F 2p": {"electrons_per_atom": 5.6, "centre_eV": -1.2, "lower_mark_eV": -2.5, "upper_mark_eV": -0.2}}, "shares_within_0.3_eV_of_the_valence_band_top_percent": {"F 2p": 99}, "shares_within_0.3_eV_of_the_conduction_band_bottom_percent": {"Ti 3d": 81, "F 2p": 16, "the rest": 3}, "shares_of_the_highest_filled_state_percent": {"F 2p": 100}, "shares_of_the_lowest_empty_state_percent": {"Ti 3d": 81, "F 2p": 15, "the rest": 3}}, "structure": {"cell": {"a": 5.784, "c": 9.248}, "sites": [["K", "2a", 0, 0, 0], ["K", "2b", "1/3", "2/3", 0.2263], ["Ti", "2b", "1/3", "2/3", 0.8389], ["F", "6c", 0.1758, 0.8242, 0.731], ["F", "6c", 0.4837, 0.5163, 0.9595]], "relaxed_in": "r²SCAN", "starting_structure": "a calculated one from the Materials Cloud three-dimensional crystals database, as copied in the data set Massive Atomic Diversity"}, "ground_state": {"method": "r²SCAN", "program": "our DFT code", "energy_above_hull_meV_per_atom": 11, "magnetic_order": "none"}, "notes_on_the_results": {"notes": ["The highest energy at which K 3p holds most of the states is −8.96 eV, and the next band begins 6.15 eV above that.", "The remaining notes are on the crystal's structure and ground state.", "The crystal lies 11 meV per atom above another structure of this formula, a measured one (COD 2310962) in space group P-3m1."]}, "run_times": {"this_property": ["Our DFT code, r²SCAN single point with density of states (18 atoms, 75 k-points, 726-point k-mesh for the density of states): 29 s on 16 vCPUs (AMD EPYC)."]}}